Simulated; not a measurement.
{"formula": "MnH2CPO6", "space_group": "C2/m", "property": "lattice thermal conductivity", "of": {"temperature_K": 600}, "method": {"name": "the phonons' Boltzmann equation with three-phonon, four-phonon and isotope scattering but none by spins, and wave-like tunnelling between branches, on forces from r²SCAN+U", "program": "The DFT code, phono3py 4.13 and FourPhonon 1.3, with our own scripts for the force constants", "known_error": "In our tests near 300 K, some in PBEsol, crystals that were too anharmonic for this method or had imaginary modes came out at 0.3 to 4 times the measured value."}, "notes": ["The forces are those of the antiferromagnetic state that was calculated, at 0 K. Heat that the spins carry is left out, and so is their scattering of phonons. That scattering would lower the lattice's part, above all where the spins are disordered. In our test at 300 K, MnF₂, MnO and MnTe, and NiO and Fe₂O₃ with a U, came out at 0.7 to 1.4 times their measured conductivities, but Cr₂O₃ at 3.4 times.", "An element's sites are numbered in the order in which the structure lists them.", "Wavevectors q are in the reciprocal axes of the conventional cell. After ≡ comes the shortest equivalent one.", "The remaining notes are on the crystal's structure and ground state.", "In our tests on oxides of divalent Mn or Ni, the gap in r²SCAN with a U was mostly too narrow, by up to 1.8 eV.", "r²SCAN+U can choose the wrong magnetic order, or give one to a crystal that really has none."], "caution": "Some of these results are doubtful; see the notes after them.", "structure": {"cell": {"a": 5.999, "b": 15.053, "c": 5.517, "beta": 111.87}, "sites": [["Mn", "4g", 0, 0.1922, 0], ["H", "8j", 0.2213, 0.4049, 0.3228], ["C", "4i", 0.103, 0, 0.9478], ["P", "4h", 0, 0.329, 0.5], ["O", "8j", 0.1114, 0.2758, 0.7503], ["O", "8j", 0.1787, 0.0744, 0.9106], ["O", "8j", 0.2084, 0.39, 0.4926]], "relaxed_in": "r²SCAN+U (U = 1.7 eV on Mn)", "starting_structure": "a measured one from the Crystallography Open Database"}, "values": {"conductivity_W_per_m_K": null}, "ground_state": {"method": "r²SCAN+U", "program": "dft", "energy_above_hull_meV_per_atom": 25, "magnetic_order": "antiferromagnetic"}, "notes_on_the_results": {"notes": ["The conductivity isn't settled, since the calculation gives its phonons a mean width of 22.3% of their frequencies, counting none as over 100%, which is too wide for the method, whose limit is 8%. That width may be the method's error, since the crystal has stiff bonds, with phonons up to 3274 cm⁻¹, and where such bonds swing, as in a molecular ion, this method can overstate four-phonon scattering. Without four-phonon scattering, whose calculated rates are unsure once they are so high, the mean width would be 4.6%. The fitted force constants give no imaginary phonon.", "The solution itself came to 1.52 W/(m K), as a mean over directions. That and the figures below may be far off, and count as no values. In our tests, crystals that were too anharmonic mostly came out at 0.4 to 0.9 times their measured conductivities, but CuI at 4 times. The force constants were fitted to the forces in 36 randomly displaced supercells, with Born charges found by perturbation theory with PBEsol+U, on the crystal as relaxed in that, with a U of 3.9 eV on Mn.", "By direction, the solution came to 1.41 W/(m K) along a, 1.38 along b and 2.07 along c, and its principal values are 1.07, 1.38 and 2.12. The lowest lies 13° from the normal to b and c.", "The heat capacity is 3.05 MJ/(m³ K). In displacements as large as classical thermal motion's, the cubic forces are 20% of the harmonic ones. The strongest bonds set that figure, which says little of a loosely held atom. Over all the modes, most of which carry little heat, the phonons' widths are on average 22.3% of their frequencies, and would be 4.6% without four-phonon scattering. Four-phonon collisions make 52% of the scattering of those that carry the heat.", "Half of the heat is carried by phonons below 56 cm⁻¹, and nine tenths below 240, in a spectrum that reaches 3274 and whose widest gap runs from 1730 to 3108. Half is carried by free paths of over 3.8 nm, in modes that hold 0.47% of the heat capacity. Half is carried by phonons that are faster than 2.9 km/s, and half by those that live longer than 1.2 ps. These medians follow whichever modes still carry the heat, so more scattering can raise them.", "By frequency, in steps of 100 cm⁻¹ from zero, the shares of the heat are 71, 15, 7, 0, 2 and 2%, with 4% above 600. By branch, counted from the lowest at each wavevector, the first 6 carry 20, 26, 23, 2, 2 and 1%, and the other 60 together 26%.", "These are the 8 modes with the largest shares of the heat on this mesh of 294 wavevectors, each with its number of equivalent wavevectors, its frequency, speed and lifetime, and their joint share: branch 3 at q = (0, 0, 1/7), ×2, 57 cm⁻¹, 5.7 km/s, 3.2 ps, 5.9%; branch 2 at q = (1/7, 0, 0), ×2, 33 cm⁻¹, 5.0 km/s, 4.3 ps, 5.5%; branch 3 at q = (1/7, 1/3, 0), ×4, 54 cm⁻¹, 4.4 km/s, 2.6 ps, 4.3%; branch 3 at q = (0, 1/3, 0), ×2, 43 cm⁻¹, 5.6 km/s, 2.9 ps, 4.1%; branch 3 at q = (1/7, 0, 0), ×2, 43 cm⁻¹, 5.3 km/s, 2.1 ps, 3.1%; branch 1 at q = (0, 1/3, 1/7), ×4, 32 cm⁻¹, 3.1 km/s, 3.2 ps, 2.6%; branch 1 at q = (1/7, 1/3, −1/7), ×4, 30 cm⁻¹, 2.8 km/s, 3.4 ps, 2.4%; branch 2 at q = (0, 0, 1/7), ×2, 37 cm⁻¹, 4.1 km/s, 2.5 ps, 2.3%. The modes nearest Γ also stand for the longer waves that the mesh misses, so their shares, and those of the lowest frequencies, depend on the mesh. The four-phonon rates are sampled at random, so the lifetime and share of a mode that is scattered mostly that way can be far off.", "It would be 52% higher without four-phonon scattering, the same with one isotope of each element, and the same by relaxation times. Tunnelling between modes gives 71% of it, or 1.1 W/(m K), which is left out of the shares of the heat above. Our own correction for the longest sound waves, which phono3py's mesh samples poorly, gives 5% of the conductivity. In grains of 100 nm, whose walls scatter every phonon, it is 1.49 W/(m K), or 98% as much. That includes 1.1 W/(m K) of tunnelling, which was calculated again with the walls' scattering added to the modes' widths. Of the heat in those grains, tunnelling aside, half is carried below 57 cm⁻¹ and nine tenths below 247, and the lowest three branches carry 66%. With tunnelling, the conductivity within such a grain is 1.37 W/(m K) along a, 1.36 along b and 2.03 along c. Tunnelling isn't calculated again for the mean values without four-phonon scattering and with one isotope of each element, but is held at 1.1 W/(m K).", "By the fitted force constants, the lowest optical mode at Γ is 72 cm⁻¹, with 81% of its kinetic energy on O (72% on O3) and 14% on Mn; and the lowest mode of the waves that double the cell, at the zone-boundary point q = (1, 0, 0) ≡ (0, 1, 0), is 20 cm⁻¹, with 45% of its kinetic energy on O (18% on O1 and 16% on O3), 37% on Mn and 17% on P. Under 40 cm⁻¹ the fit can be off by tens of cm⁻¹, and can hide a weak instability. A mode can be low because its atoms are heavy, so these shares needn't show which atom is held most loosely.", "At 600 K its phonons are strongly damped. Heat then also shifts their frequencies, which is left out, and can change the value by a third or more. The widths and the four-phonon share may be too high, and the conductivity too low, since the crystal has stiff bonds, with phonons up to 3274 cm⁻¹, and where such bonds swing, as in a molecular ion, this method can overstate four-phonon scattering. Hydrogen's zero-point motion is large, and its effect on the force constants is left out. In our test, r²SCAN gave LiH 1.5 times its measured conductivity, and NaH 3 times a pressed pellet's.", "In its harmonic spectrum, by frozen waves, a mode at Γ or on the zone's boundary is too soft, beside the calculation's noise, to be sure of its frequency or that it's real."]}, "run_times": {"this_property": ["Drawing of randomly displaced supercells: 4 s on 4 vCPUs (AMD EPYC).", "r²SCAN+U single point, 40 runs (spin-polarised): from 18 s (132 atoms, 4 k-points) to 57 s (220 atoms, 4 k-points) on 16 vCPUs (AMD EPYC), summing to 23 min.", "PBEsol+U single point, 2 runs (44 atoms, spin-polarised): 7 s (24 k-points) and 22 s (90 k-points) on 16 vCPUs (AMD EPYC).", "PBEsol+U relaxation (44 atoms, 24 k-points, spin-polarised, 9 steps): 18 s on 16 vCPUs (AMD EPYC).", "PBEsol+U single point with band energies, 2 runs (44 atoms, 90 k-points, spin-polarised): 29 s (bands at 46 k-points) and 46 s (bands at 26 k-points) on 16 vCPUs.", "PBEsol+U DFPT permittivity and Born charges with their ground state (44 atoms, 24 k-points, further k-points of its own for the field's response, spin-polarised): 46 s on 16 vCPUs (AMD EPYC).", "phono3py and FourPhonon, phonon Boltzmann transport with three-phonon scattering and randomly sampled four-phonon processes, after a fit of force constants to given forces (22 atoms, 294 three-phonon q-points): 8.0 min on 16 vCPUs (AMD EPYC).", "Together these used 9.0 vCPU-hours."]}}